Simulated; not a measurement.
{"formula": "SrLa2Fe6Si6", "space_group": "I4/mmm", "property": "relaxed structure and formation energy", "method": {"name": "r²SCAN", "program": "dft", "known_error": "On magnetic metals in our tests, it missed measured formation enthalpies by 0.08 eV per atom and volumes by 2% on average. Its competing phases and elements may have used any of our builds. Put on one zero, their energies agreed within 0.13 meV per atom in nine of ten, but about one magnetic run in fifty ended in another state."}, "notes": ["A learned potential took the relaxation's first steps, and DFT finished it. No distortion of lower symmetry was looked for, except any that an order of spins or orbitals brings, so the crystal may be unstable against one.", "The hull is built from a list of measured and predicted phases of these elements, in the same method. Most of those were relaxed by a learned potential and then loosely by DFT, which in a few left the potential's cell as it was.", "In our tests the cohesive energies of 22 transition metals missed by 0.4 eV per atom on average, and a compound carries its elements' errors in proportion.", "The states at the Fermi level are averaged over about 0.1 eV.", "A label such as Fe1 counts that element's sites, in the structure's order.", "Our list of phases has no other structure of this formula, so none was compared.", "r²SCAN puts the magnetic metals Cr, Fe and Co too low in energy beside many of their compounds, so one that has been made can seem unstable, most of all where that element is among its competing phases. In our tests, the formation energies of CoSb, Co₂P, Zr₂Co, HfCo₂, FeGe, FeSi and Cr₃Si lay about 0.1 to 0.2 eV per atom above measured ones, but those of Pt's alloys with Cr or Fe (CrPt₃, FePt, FePt₃ and Fe₃Pt) lay about as far below.", "r²SCAN can give a metal moments that are too large, or that the real one lacks, and can choose the wrong order."], "caution": "Some of these results are doubtful; see the notes after them.", "values": {"formation_energy_eV_per_atom": -0.404, "energy_above_hull_meV_per_atom": 57, "cohesive_energy_eV_per_atom": 4.78, "band_gap_eV": 0.0, "states_at_fermi_level_per_eV_per_atom": 0.48, "unenhanced_sommerfeld_coefficient_mJ_per_K2_per_mol_of_atoms": 1.13, "density_g_per_cm3": 5.56, "volume_Å3_per_atom": 17.32, "magnetic_order": "antiferromagnetic", "kind_of_order_is_decided_in_this_method": true, "net_moment_μB_per_formula_unit": 0.0, "dimensions_of_bonding": 3, "is_polar": false, "nearest_neighbours_Å": {"Fe–Si": 2.36, "La–Si": 3.18, "Sr–Si": 3.26}, "neighbours": {"Sr": "8 Si at 3.26 Å and 8 Fe at 3.34 Å [2 more Si at 3.82 Å]", "La": "8 Si (4 at 3.18 and 4 at 3.21 Å) and 8 Fe (4 at 3.23 and 4 at 3.28 Å) [1 more Si at 3.65 Å]", "Fe1": "4 Si at 2.39 Å, 4 Fe at 2.91 Å and 4 La at 3.28 Å", "Fe2": "4 Si (2 at 2.36 and 2 at 2.38 Å), 4 Fe at 2.91 Å, 2 La at 3.23 Å and 2 Sr at 3.34 Å", "Si1 and Si2": "4 Fe at 2.38 to 2.39 Å, 1 Si at 2.64 Å and 4 La at 3.18 to 3.21 Å [more La from 3.76 Å]", "Si3": "4 Fe at 2.36 Å, 1 Si at 2.93 Å and 4 Sr at 3.26 Å"}, "lowest_mixture_of_other_formulas": [{"formula": "LaFe3Si2", "space_group": "P6_3/mmc", "share_of_atoms": 0.659, "formation_energy_eV_per_atom": -0.456, "structure_is_from": "Alexandria"}, {"formula": "FeSi", "space_group": "P2_13", "share_of_atoms": 0.141, "formation_energy_eV_per_atom": -0.276, "structure_is_from": "the Materials Project"}, {"formula": "SrSi", "space_group": "Cmcm", "share_of_atoms": 0.133, "formation_energy_eV_per_atom": -0.547, "structure_is_from": "the Materials Project"}, {"formula": "La6Si11", "space_group": "P2_1/c", "share_of_atoms": 0.067, "formation_energy_eV_per_atom": -0.733, "structure_is_by_analogy": true}], "energy_above_that_mixture_meV_per_atom": 57}, "structure": {"cell": {"a": 4.116, "c": 30.661}, "sites": [["Sr", "2a", 0, 0, 0], ["La", "4e", 0, 0, 0.3333], ["Fe", "4d", 0, 0.5, 0.25], ["Fe", "8g", 0, 0.5, 0.0856], ["Si", "4e", 0, 0, 0.1246], ["Si", "4e", 0, 0, 0.2106], ["Si", "4e", 0, 0, 0.4521]], "relaxed_in": "r²SCAN", "before_relaxation": {"source": "a calculated one, made by putting other elements into a structure from the Materials Project or the Crystallography Open Database and relaxing it with the learned potential PET-OMat", "space_group": "I4/mmm", "cell": {"a": 4.058, "c": 30.282}, "sites": [["Sr", "2a", 0, 0, 0], ["La", "4e", 0, 0, 0.3318], ["Fe", "4d", 0, 0.5, 0.25], ["Fe", "8g", 0, 0.5, 0.0869], ["Si", "4e", 0, 0, 0.1216], ["Si", "4e", 0, 0, 0.2153], ["Si", "4e", 0, 0, 0.4464]]}}, "notes_on_the_results": {"notes": ["The formation energy is relative to fcc Sr (ferromagnetic in r²SCAN, unlike the real metal; the moments lower that metal by about 8 meV per Sr atom), double hcp La, ferromagnetic bcc Fe and diamond Si.", "In its magnetic order, a distortion strains the crystal by up to 1.5%, which is averaged out in the structure that is given."]}, "run_times": {"relaxation_and_ground_state": ["The learned potential PET-OMat, first guess at the structure, which DFT may not use (15 atoms): 9 s on 4 vCPUs (AMD EPYC).", "r²SCAN single point, 37 runs: from 9 s (15 atoms, 200 k-points, light settings) to 8.0 min (30 atoms, 243 k-points, spin-polarised) on 4 vCPUs, summing to 52 min.", "r²SCAN single point, 5 runs (spin-polarised, light settings): from 7 s (15 atoms, 200 k-points) to 28 s (30 atoms, 100 k-points) on 16 vCPUs, summing to 77 s.", "r²SCAN relaxation, 5 runs (spin-polarised): from 22 s (15 atoms, 243 k-points, 8 steps) to 2.5 min (30 atoms, 80 k-points, 8 steps) on 16 vCPUs, summing to 5.0 min.", "r²SCAN relaxation, 3 runs (15 atoms, 243 k-points, spin-polarised): from 2.7 min (6 steps) to 5.4 min (7 steps) on 4 vCPUs (Intel Xeon), summing to 11 min.", "r²SCAN single point, with its SCF unconverged (15 atoms, 200 k-points, spin-polarised, light settings): 21 min on 4 vCPUs (Intel Xeon Platinum 8175M).", "r²SCAN single point (15 atoms, 200 k-points, spin-polarised, light settings): 3.2 min on 16 vCPUs (AMD EPYC).", "r²SCAN single point with band energies (30 atoms, 243 k-points, bands at 96 k-points, spin-polarised): 2.0 min on 16 vCPUs (Intel Xeon 6975P-C).", "Together these used 8.6 vCPU-hours."]}}